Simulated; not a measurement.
{"series": "dissociative adsorption, as the site changes (reaction: PH₂C(CH₃)₃(g) → PHC(CH₃)₃* + H*; crystal: InAs; face: (001)-β2(2×4); cover of the other sites: none)", "what_changes": "the site", "about": "These values are gathered from the members' own records, and the series may have further members that aren't given here. A pair of members is compared in the methods that have both. The methods disagree on it if two put it in opposite orders, each by more than any stated margin, and it's otherwise too close to tell if one is within that margin. Signs are counted likewise. A percentage is null where the mean size is within the margin. Agreement between methods doesn't show that they're right.", "quantities": [{"quantity": "the barrier from the lowest earlier minimum on the surface to the saddle, in eV"}, {"quantity": "the largest rise on the whole way from the reactants to the products, any desorption included, in eV"}, {"quantity": "the saddle's energy from the gas, in eV"}, {"quantity": "the adsorption energy, in eV", "methods_and_checks": ["Plane-wave PAW DFT on slabs in the DFT code, with no zero-point terms. A learned potential proposed the structures, r²SCAN+rVV10 converged them, and any other method is a single point on those. This sort of step missed our check against measurements. Against 3 measured activation energies of hydrides' and HCl's sticking on Si(001) and Ge(001), with zero-point terms added and the lowest of our mechanisms for each, r²SCAN+rVV10 was off by 0.33 eV on average (98% of their mean size), and too low in each. On the same structures the error was 0.26 eV (77%) in HSE06-D3(BJ), 0.21 eV (62%) in rev-vdW-DF2, 0.19 eV (57%) in RPBE. An apparent activation energy of sticking is only a rough measure of the saddle's energy from the gas. RPBE has no dispersion term, so can put a state that dispersion binds, as it does a large adsorbed molecule, far too high. The methods' agreement is therefore also counted without it."], "members": [{"member": "at a threefold atom at the trench's edge and the dimer atom that it bears (bare In and bare As)", "r²SCAN+rVV10": -1.16, "HSE06-D3(BJ)": -1.37, "rev-vdW-DF2": -0.96, "RPBE": -0.19}, {"member": "at the two atoms of one dimer (bare As and bare As)", "note": "Its own record lists a doubt. ", "r²SCAN+rVV10": -1.16, "HSE06-D3(BJ)": -1.37, "rev-vdW-DF2": -0.96, "RPBE": -0.2}], "agreement": {"margin": 0.03, "all methods but RPBE": {"on_each_member's_sign": {"agree": 2, "disagree": 0}, "on_each_pair's_order": {"agree": 0, "disagree": 0, "too_close_to_tell": 1}}, "all methods": {"on_each_member's_sign": {"agree": 2, "disagree": 0}, "on_each_pair's_order": {"agree": 0, "disagree": 0, "too_close_to_tell": 1}}, "HSE06-D3(BJ) against r²SCAN+rVV10": {"on_each_member's_sign": {"agree": 2, "disagree": 0}, "on_each_pair's_order": {"agree": 0, "disagree": 0, "too_close_to_tell": 1}, "mean_difference": -0.21, "mean_absolute_difference_as_percent_of_the_mean_size": 18.1, "mean_absolute_difference_in_changes_between_members_as_percent_of_their_mean_size": null}, "rev-vdW-DF2 against r²SCAN+rVV10": {"on_each_member's_sign": {"agree": 2, "disagree": 0}, "on_each_pair's_order": {"agree": 0, "disagree": 0, "too_close_to_tell": 1}, "mean_difference": 0.2, "mean_absolute_difference_as_percent_of_the_mean_size": 17.2, "mean_absolute_difference_in_changes_between_members_as_percent_of_their_mean_size": null}, "RPBE against r²SCAN+rVV10": {"on_each_member's_sign": {"agree": 2, "disagree": 0}, "on_each_pair's_order": {"agree": 0, "disagree": 0, "too_close_to_tell": 1}, "mean_difference": 0.965, "mean_absolute_difference_as_percent_of_the_mean_size": 83.2, "mean_absolute_difference_in_changes_between_members_as_percent_of_their_mean_size": null}}}, {"quantity": "the reaction energy, in eV", "methods_and_checks": ["Plane-wave PAW DFT on slabs in the DFT code, with no zero-point terms. A learned potential proposed the structures, r²SCAN+rVV10 converged them, and any other method is a single point on those. This sort of step missed our check against measurements. Against 3 measured activation energies of hydrides' and HCl's sticking on Si(001) and Ge(001), with zero-point terms added and the lowest of our mechanisms for each, r²SCAN+rVV10 was off by 0.33 eV on average (98% of their mean size), and too low in each. On the same structures the error was 0.26 eV (77%) in HSE06-D3(BJ), 0.21 eV (62%) in rev-vdW-DF2, 0.19 eV (57%) in RPBE. An apparent activation energy of sticking is only a rough measure of the saddle's energy from the gas. RPBE has no dispersion term, so can put a state that dispersion binds, as it does a large adsorbed molecule, far too high. The methods' agreement is therefore also counted without it."], "members": [{"member": "at a threefold atom at the trench's edge and the dimer atom that it bears (bare In and bare As)", "r²SCAN+rVV10": -0.68, "HSE06-D3(BJ)": -0.91, "rev-vdW-DF2": -0.47, "RPBE": 0.36}, {"member": "at the two atoms of one dimer (bare As and bare As)", "note": "Its own record lists a doubt. ", "r²SCAN+rVV10": -0.78, "HSE06-D3(BJ)": -1.01, "rev-vdW-DF2": -0.59, "RPBE": 0.25}], "agreement": {"margin": 0.03, "all methods but RPBE": {"on_each_member's_sign": {"agree": 2, "disagree": 0}, "on_each_pair's_order": {"agree": 1, "disagree": 0}}, "all methods": {"on_each_member's_sign": {"agree": 0, "disagree": 2}, "on_each_pair's_order": {"agree": 1, "disagree": 0}}, "HSE06-D3(BJ) against r²SCAN+rVV10": {"on_each_member's_sign": {"agree": 2, "disagree": 0}, "on_each_pair's_order": {"agree": 1, "disagree": 0}, "mean_difference": -0.23, "mean_absolute_difference_as_percent_of_the_mean_size": 31.5, "mean_absolute_difference_in_changes_between_members_as_percent_of_their_mean_size": 0.0}, "rev-vdW-DF2 against r²SCAN+rVV10": {"on_each_member's_sign": {"agree": 2, "disagree": 0}, "on_each_pair's_order": {"agree": 1, "disagree": 0}, "mean_difference": 0.2, "mean_absolute_difference_as_percent_of_the_mean_size": 27.4, "mean_absolute_difference_in_changes_between_members_as_percent_of_their_mean_size": 20.0}, "RPBE against r²SCAN+rVV10": {"on_each_member's_sign": {"agree": 0, "disagree": 2}, "on_each_pair's_order": {"agree": 1, "disagree": 0}, "mean_difference": 1.04, "mean_absolute_difference_as_percent_of_the_mean_size": 141.8, "mean_absolute_difference_in_changes_between_members_as_percent_of_their_mean_size": 10.0}}}]}